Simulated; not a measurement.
{"formula": "CsTl2CdCl5", "space_group": "I4/mcm", "property": "orbital make-up of the electronic states", "method": {"name": "r²SCAN+rVV10, with Löwdin's projections of the states", "program": "our DFT code", "known_error": "In our tests on 61 crystals, our DFT code and VASP agreed within 0.05 eV on a centre and 1 point on a share nine times in ten, but another choice of orbitals often changes a share by 10 to 60% of itself, and typically moves a centre by 0.1 eV, or by 0.3 for an early metal's d and 0.7 for a metal's p."}, "notes": ["Our DFT code projects the states on free atoms' orbitals, made orthogonal by Löwdin's method, and our own script averages over energy, so counts and shares are approximate.", "A shell's centre is the mean energy of the middle 80% of its filled states, over all its element's atoms, and its marks are the means around their 10% and 90% points. Its count includes its share of the bonds, so a formally empty shell has one too.", "In our tests against measurement (in arXiv:1505.05245 and arXiv:2007.11150), r²SCAN put the d states of Zn and Cd 1.6 to 3.2 eV too high.", "Energies are from the valence-band top, and states are counted down to −17 eV. A shell may have gaps between its marks, so its centre is a mean and needn't be a level. Weight in a distant band can pull a mark far out, and the centre too.", "The shares of the highest filled and the lowest empty state are means over any states that are degenerate with them. Those within 0.3 eV can differ, since a flatter band nearby can outweigh that state.", "The empty d shell of Cs isn't projected on, so the other atoms' shares take in part of that weight.", "These states are calculated without spin–orbit coupling, which would split Cs 5p and Tl 6p.", "The remaining notes are on the crystal's structure and ground state.", "Without spin–orbit coupling, the gap in r²SCAN+rVV10 of a halide of Tl or Pb is typically about 10% too narrow."], "caution": "Some of these results are doubtful; see the notes after them.", "values": {"filled_shells": {"Cs 5p": {"electrons_per_atom": 6.0, "centre_eV": -6.64, "lower_mark_eV": -6.7, "upper_mark_eV": -6.2}, "Tl 6s": {"electrons_per_atom": 1.9, "centre_eV": -3.16, "lower_mark_eV": -4.8, "upper_mark_eV": -0.4}, "Tl 6p": {"electrons_per_atom": 0.8, "centre_eV": null, "lower_mark_eV": null, "upper_mark_eV": -1.1}, "Cd 4d": {"electrons_per_atom": 10.0, "centre_eV": -7.65, "lower_mark_eV": -7.7, "upper_mark_eV": -6.9}, "Cl 3p": {"electrons_per_atom": 5.6, "centre_eV": -1.93, "lower_mark_eV": -3.8, "upper_mark_eV": -0.7}}, "shares_within_0.3_eV_of_the_valence_band_top_percent": {"Cl 3p": 71, "Tl 6s": 25, "Tl 6p": 3, "the rest": 1}, "shares_within_0.3_eV_of_the_conduction_band_bottom_percent": {"Tl 6p": 38, "Cl 3p": 15, "the rest": 47}, "shares_of_the_highest_filled_state_percent": {"Cl 3p": 68, "Tl 6s": 30, "Tl 6p": 1, "the rest": 1}, "shares_of_the_lowest_empty_state_percent": {"Tl 6p": 37, "Cl 3p": 14, "the rest": 49}}, "structure": {"cell": {"a": 8.457, "c": 15.054}, "sites": [["Cs", "4a", 0, 0, 0.25], ["Tl", "8h", 0.1575, 0.6575, 0], ["Cd", "4b", 0, 0.5, 0.25], ["Cl", "4c", 0, 0, 0], ["Cl", "16l", 0.1595, 0.6595, 0.3537]], "relaxed_in": "r²SCAN+rVV10", "starting_structure": "a calculated one from the Alexandria database"}, "ground_state": {"method": "r²SCAN+rVV10", "program": "our DFT code", "energy_above_hull_meV_per_atom": 29, "magnetic_order": "none"}, "notes_on_the_results": {"notes": ["Part of Tl 6p lies far down, among the s bands, which pull its lower mark down to −14.5 eV, and can pull its centre too, which comes out at −4.86 eV, so neither is given as a value.", "The highest energy at which Cs 5p holds most of the states is −6.45 eV, and the next band begins 1.35 eV above that.", "The rest of the states lies in shells that aren't named, such as most elements' outer s, or in no orbital, as between the atoms. At the conduction-band bottom it is so large that the named shells are a poor description. Most metals' empty p shells aren't projected on, so their neighbours' counts and shares take in part of that weight."]}, "run_times": {"this_property": ["Our DFT code, r²SCAN+rVV10 single point with density of states (18 atoms, 4×4×4 k-mesh, 8×8×8 k-mesh for the density of states): 43 s on 16 vCPUs (Intel Xeon)."]}}